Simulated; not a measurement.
{"formula": "La3BiN", "space_group": "P6_3/mmc", "property": "relaxed structure and formation energy", "method": {"name": "r²SCAN+rVV10", "program": "our DFT code", "known_error": "On compounds with a large volume per atom in our tests, it missed measured formation enthalpies by 0.06 eV per atom and volumes by 1.7% on average. Its competing phases and elements may have used any of our builds. Put on one zero, their energies agreed within 0.13 meV per atom in nine of ten, but about one magnetic run in fifty ended in another state."}, "notes": ["A learned potential took the relaxation's first steps, and DFT finished it. No distortion of lower symmetry was looked for, except any that an order of spins or orbitals brings, so the crystal may be unstable against one.", "The values with spin–orbit coupling rest on a further run, with no atom moved and the spins started along c. All the others leave it out. In our tests on six compounds, our DFT code and VASP differed by 0.01 eV per atom on average in the coupling's effect on the formation energy.", "The hull is built from a list of measured and predicted phases of these elements, in the same method. Most of those were relaxed by a learned potential and then loosely by DFT, which in a few left the potential's cell as it was.", "Without spin–orbit coupling, which lowers free atoms of Tl, Pb, Bi and Po, the cohesive energy is too high.", "The states at the Fermi level are averaged over about 0.1 eV.", "The formation energy is relative to double hcp La, rhombohedral Bi and N₂ molecules.", "Our list of phases has no other structure of this formula, so none was compared."], "caution": "Some of these results are doubtful; see the notes after them.", "structure": {"cell": {"a": 7.139, "c": 6.001}, "sites": [["La", "6h", 0.8363, 0.6726, 0.25], ["Bi", "2c", "1/3", "2/3", 0.25], ["N", "2a", 0, 0, 0]], "relaxed_in": "r²SCAN+rVV10", "before_relaxation": {"source": "a calculated one from the Open Quantum Materials Database", "space_group": "P6_3/mmc", "cell": {"a": 7.191, "c": 5.99}, "sites": [["La", "6h", 0.8375, 0.675, 0.25], ["Bi", "2c", "1/3", "2/3", 0.25], ["N", "2a", 0, 0, 0]]}}, "values": {"formation_energy_eV_per_atom": -1.198, "energy_above_hull_meV_per_atom": 19, "cohesive_energy_eV_per_atom": 5.2, "band_gap_eV": 0.0, "states_at_fermi_level_per_eV_per_atom": 0.64, "unenhanced_sommerfeld_coefficient_mJ_per_K2_per_mol_of_atoms": 1.52, "density_g_per_cm3": 8.02, "volume_Å3_per_atom": 26.49, "magnetic_order": "ferromagnetic", "kind_of_order_is_decided_in_this_method": false, "net_moment_μB_per_formula_unit": 0.55, "formation_energy_with_spin_orbit_eV_per_atom": -1.182, "band_gap_with_spin_orbit_eV": 0.0, "states_at_fermi_level_with_spin_orbit_per_eV_per_atom": 0.65, "dimensions_of_bonding": 3, "is_polar": false, "nearest_neighbours_Å": {"La–N": 2.52, "La–Bi": 3.57}, "neighbours": {"La": "2 N at 2.52 Å (73° apart), 8 La (2 at 3.51, 4 at 3.62 and 2 at 3.63 Å) and 4 Bi (2 at 3.57 and 2 at 3.66 Å)", "Bi": "12 La (6 at 3.57 and 6 at 3.66 Å) [anticuboctahedron]", "N": "6 La at 2.52 Å [NLa₆ octahedron]"}, "lowest_mixture_of_other_formulas": [{"formula": "La2BiN", "space_group": "P4/nmm", "share_of_atoms": 0.8, "formation_energy_eV_per_atom": -1.521, "structure_is_from": "the Materials Project"}, {"formula": "La", "share_of_atoms": 0.2}], "energy_above_that_mixture_meV_per_atom": 19}, "notes_on_the_results": {"notes": ["The relaxed crystal is itself among the listed phases, one from OQMD.", "The magnetic order is undecided, since a rougher run with opposed spins, which are slight within the atomic spheres, ended near or below parallel spins and wasn't followed up. DFT often gives a metal weak moments that the real one lacks, so this one's may not be real."]}, "run_times": {"relaxation_and_ground_state": ["The learned potential PET-MAD, first guess at the structure, which DFT may not use (10 atoms): 8 s on 4 vCPUs (Intel Xeon).", "Our DFT code, r²SCAN+rVV10 single point, 3 runs (10 atoms): from 12 s (150 k-points, light settings) to 24 s (150 k-points, spin-polarised, light settings) on 4 vCPUs (AMD EPYC), summing to 51 s.", "Our DFT code, r²SCAN+rVV10 single point (10 atoms, 392 k-points, spin-polarised): 16 s on 16 vCPUs (AMD EPYC).", "Our DFT code, r²SCAN+rVV10 relaxation (10 atoms, 162 k-points, spin-polarised, 5 steps): 18 s on 16 vCPUs (AMD EPYC).", "Our DFT code, r²SCAN+rVV10 relaxation (10 atoms, 162 k-points, 4 steps): 10 s on 16 vCPUs (AMD EPYC).", "Our DFT code, r²SCAN+rVV10 single point, 4 runs (10 atoms): from 23 s (6×6×6 k-mesh, spin-polarised, light settings) to 1.7 min (150 k-points, spin-polarised, light settings) on 4 vCPUs (AMD EPYC), summing to 2.9 min.", "Our DFT code, r²SCAN+rVV10 single point, 4 runs (spin-polarised, light settings): from 11 s (10 atoms, 150 k-points) to 32 s (20 atoms, 108 k-points) on 16 vCPUs (AMD EPYC), summing to 88 s.", "Our DFT code, r²SCAN+rVV10 single point with band energies (10 atoms, 392 k-points, bands at 92 k-points, spin-polarised): 24 s on 16 vCPUs (AMD EPYC).", "Our DFT code, r²SCAN+rVV10 single point with density of states (10 atoms, 80 k-points, 640-point k-mesh for the density of states, spin-polarised): 14 s on 16 vCPUs (AMD EPYC).", "Our DFT code, r²SCAN+rVV10+SOC single point with density of states (10 atoms, 80 k-points, 640-point k-mesh for the density of states): 43 s on 16 vCPUs (AMD EPYC).", "Together these used 72 vCPU-minutes."]}}